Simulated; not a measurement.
{"formula": "Sc4Se3S", "space_group": "Cmmm", "property": "surface energy and work function", "of": {"face": "(1 1 0)", "termination": "half a plane of Se, with 2 Sc at 1.69 Å beneath it as cut"}, "method": {"name": "r²SCAN on a slab", "program": "dft", "known_error": "In our r²SCAN tests, work functions were 0.2 eV too low on average and up to 0.7 (37 faces of 16 crystals), and five elements' mean surface energies within 21% of measurement; compounds' are untested."}, "notes": ["The surface stress is rough: in our test on one face of a metal, it went from 0.8 to 1.9 N/m with the mesh and the thickness.", "The cut leaves half of one plane on each side, and a face that ends in a whole plane can have very different values.", "The cut breaks 23.8 Sc–Se (2.71 to 2.87 Å) bonds per nm², for the two new faces together.", "The slab is bare and stoichiometric. A learned potential (PET-OMat) chose its cut and starting positions, from which r²SCAN relaxed it. A reconstruction may have been missed, and no other thickness was tried."], "structure": {"cell": {"a": 7.668, "b": 10.813, "c": 3.807}, "sites": [["Sc", "4g", 0.2251, 0, 0], ["Sc", "4j", 0, 0.2347, 0.5], ["Se", "2c", 0.5, 0, 0.5], ["Se", "4e", 0.25, 0.25, 0], ["S", "2d", 0, 0, 0.5]], "relaxed_in": "r²SCAN", "starting_structure": "a calculated one from the Alexandria database", "slab": {"atoms": 48, "thickness_A": 18.8, "surface_cell": {"a": 6.63, "b": 7.61, "gamma": 90.0}}}, "values": {"surface_energy_J_per_m2": 1.07, "work_function_eV": 4.57, "tensile_surface_stress_averaged_over_directions_N_per_m": 1.5, "outer_atoms_move_out_from_slab_middle_A": {"Se": -0.03}}, "ground_state": {"method": "r²SCAN", "program": "dft", "energy_above_hull_meV_per_atom": 36, "magnetic_order": "none"}, "run_times": {"this_property": ["The learned potential PET-OMat, first guess at the structure, which DFT may not use (8 atoms): 9 s on 4 vCPUs (AMD EPYC).", "The learned potential PET-OMat, screening and relaxations of candidate slabs, 3 runs (at most 112 atoms): from 24 s (1 face) to 3.1 min (13 faces) on 16 vCPUs, summing to 4.1 min.", "r²SCAN relaxation in a fixed cell (24 atoms, 50 k-points, cell with vacuum, 4 steps): 2.6 min on 4 vCPUs (Intel Xeon Platinum 8375C).", "r²SCAN single point (24 atoms, 120 k-points, cell with vacuum): 4 s on one H100 GPU.", "r²SCAN single point, 2 runs (8 atoms): 43 s (1,536 k-points) and 74 s (1,440 k-points) on 4 vCPUs.", "r²SCAN relaxation in a fixed cell, 2 runs (cell with vacuum): 83 s (32 atoms, 25 k-points, 4 steps) and 2.1 min (48 atoms, 30 k-points, 6 steps) on 16 vCPUs (AMD EPYC).", "r²SCAN single point, 3 runs: from 34 s (32 atoms, 64 k-points, cell with vacuum) to 1.8 min (48 atoms, 72 k-points, cell with vacuum) on 16 vCPUs (AMD EPYC), summing to 3.0 min.", "Together these used 3.1 vCPU-hours and 4 s of an H100.", "These runs were for 3 cuts of its faces together."]}}